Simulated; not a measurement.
{"series": "Films of Ta(110) between two crystals of Mo(110)", "what_changes": "the film's thickness", "about": "These values are gathered from the members' own records, and the series may have further members that aren't given here. A pair of members is compared in the methods that have both. The methods disagree on it if two put it in opposite orders, each by more than any stated margin, and it's otherwise too close to tell if one is within that margin. Signs are counted likewise. A percentage is null where the mean size is within the margin. Agreement between methods doesn't show that they're right.", "quantities": [{"quantity": "the specific resistance at 300 K, in fΩ m²", "methods_and_checks": ["Landauer transmission at zero bias between perfect leads, by plane-wave DFT, with every method on one structure. The value is 1/G − (1/G₁ + 1/G₂)/2, where G₁ and G₂ are the ballistic conductances of the two leads alone. This method missed its lab check. On sharp joins of 27 pairs of elemental metals, the main method differed from the resistances measured in cold, mostly sputtered multilayers by a factor of 1.8 on average, with 16 too high, and several off by over threefold. A magnet counted by a quarter of the sum of its two spins' resistances. Without the 4 pairs that mix most in those samples the mean factor was 1.6. Where two pairs' measurements differ by over 75%, it ordered them rightly 83% of the time. Through a layer of h-BN it was many orders of magnitude under the one measurement, whose transferred sheet may not have been in clean contact. We found no usable measurement for a conducting liner, a residue or a compound's join."], "members": [{"member": "1 atomic plane of Ta(110)", "note": "4:4:4 cells of Mo:Ta:Mo, with their closest rows 0° apart and strains of up to 3.1%.", "r²SCAN": 0.453, "PBEsol": 0.393, "LAK": 0.501}, {"member": "2 atomic planes of Ta(110)", "note": "4:4:4 cells of Mo:Ta:Mo, with their closest rows 0° apart and strains of up to 3.1%.", "r²SCAN": 0.779, "PBEsol": 0.714, "LAK": 0.819}, {"member": "4 atomic planes of Ta(110)", "note": "4:4:4 cells of Mo:Ta:Mo, with their closest rows 0° apart and strains of up to 3.1%.", "r²SCAN": 0.76, "PBEsol": 0.738, "LAK": 0.801}, {"member": "7 atomic planes of Ta(110)", "note": "4:4:4 cells of Mo:Ta:Mo, with their closest rows 0° apart and strains of up to 3.1%.", "r²SCAN": 0.791, "PBEsol": 0.74, "LAK": 0.814}], "agreement": {"margin": 0.02, "all methods": {"on_each_member's_sign": {"agree": 4, "disagree": 0}, "on_each_pair's_order": {"agree": 3, "disagree": 0, "too_close_to_tell": 3}}, "PBEsol against r²SCAN": {"on_each_member's_sign": {"agree": 4, "disagree": 0}, "on_each_pair's_order": {"agree": 3, "disagree": 0, "too_close_to_tell": 3}, "mean_difference": -0.0495, "mean_absolute_difference_as_percent_of_the_mean_size": 7.1, "mean_absolute_difference_in_changes_between_members_as_percent_of_their_mean_size": 13.4}, "LAK against r²SCAN": {"on_each_member's_sign": {"agree": 4, "disagree": 0}, "on_each_pair's_order": {"agree": 3, "disagree": 0, "too_close_to_tell": 3}, "mean_difference": 0.038, "mean_absolute_difference_as_percent_of_the_mean_size": 5.5, "mean_absolute_difference_in_changes_between_members_as_percent_of_their_mean_size": 7.4}}}, {"quantity": "the work of adhesion (the least, where several interfaces were parted), in J/m²", "methods_and_checks": ["Plane-wave DFT, at 0 K, with the other methods as single points. Works of adhesion missed our lab check, on 12 similar pairs, nearly all with Cu. Clean cells at 0 K differed from the measurements, most of which were made hot, by 99% of their size on average (10 too high)."], "members": [{"member": "1 atomic plane of Ta(110)", "note": "4:4:4 cells of Mo:Ta:Mo, with their closest rows 0° apart and strains of up to 3.1%.", "r²SCAN": 6.09, "PBEsol": 6.24, "RPBE": 5.32}, {"member": "2 atomic planes of Ta(110)", "note": "4:4:4 cells of Mo:Ta:Mo, with their closest rows 0° apart and strains of up to 3.1%.", "r²SCAN": 6.01, "PBEsol": 6.14, "RPBE": 5.25}, {"member": "4 atomic planes of Ta(110)", "note": "4:4:4 cells of Mo:Ta:Mo, with their closest rows 0° apart and strains of up to 3.1%.", "r²SCAN": 5.99, "PBEsol": 6.12, "RPBE": 5.23}, {"member": "7 atomic planes of Ta(110)", "note": "4:4:4 cells of Mo:Ta:Mo, with their closest rows 0° apart and strains of up to 3.1%.", "r²SCAN": 5.99, "PBEsol": 6.14, "RPBE": 5.24}], "agreement": {"margin": 0.05, "all methods": {"on_each_member's_sign": {"agree": 4, "disagree": 0}, "on_each_pair's_order": {"agree": 3, "disagree": 0, "too_close_to_tell": 3}}, "PBEsol against r²SCAN": {"on_each_member's_sign": {"agree": 4, "disagree": 0}, "on_each_pair's_order": {"agree": 3, "disagree": 0, "too_close_to_tell": 3}, "mean_difference": 0.14, "mean_absolute_difference_as_percent_of_the_mean_size": 2.3, "mean_absolute_difference_in_changes_between_members_as_percent_of_their_mean_size": 25.0}, "RPBE against r²SCAN": {"on_each_member's_sign": {"agree": 4, "disagree": 0}, "on_each_pair's_order": {"agree": 3, "disagree": 0, "too_close_to_tell": 3}, "mean_difference": -0.76, "mean_absolute_difference_as_percent_of_the_mean_size": 12.6, "mean_absolute_difference_in_changes_between_members_as_percent_of_their_mean_size": 18.7}}}]}